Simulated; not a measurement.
{"formula": "La2Am", "space_group": "R-3m", "property": "orbital make-up of the electronic states", "method": {"name": "r²SCAN, with Löwdin's projections of the states", "program": "our DFT code", "known_error": "In our tests on 61 crystals, our DFT code and VASP agreed within 0.05 eV on a centre and 1 point on a share nine times in ten, but another choice of orbitals often changes a share by 10 to 60% of itself, and typically moves a centre by 0.1 eV, or by 0.3 for an early metal's d and 0.7 for a metal's p."}, "notes": ["Our DFT code projects the states on free atoms' orbitals, made orthogonal by Löwdin's method, and our own script averages over energy, so counts and shares are approximate.", "A shell's centre is the mean energy of the middle 80% of its filled states, over all its element's atoms, and its marks are the means around their 10% and 90% points. Its count includes its share of the bonds, so a formally empty shell has one too.", "Energies are from the Fermi level, and states are counted down to −12 eV, or −17 for La 5d and Am 6d. A shell may have gaps between its marks, so its centre is a mean and needn't be a level. Weight in a distant band can pull a mark far out, and the centre too.", "In reality the 5f states of Am are much changed by spin–orbit coupling and by correlation, which are left out, so their figures are only a rough guide.", "Densities of states are of both spins, and are converged to about 5%, except beside narrow peaks and in dips. Those at the Fermi level are averaged over about 0.1 eV, so beside a steep edge they take in its tail.", "The rest of the states lies in shells that aren't named, such as most elements' outer s, or in no orbital, as between the atoms. Most metals' empty p shells aren't projected on, so their neighbours' counts and shares take in part of that weight.", "The d shells of La and Am are wide enough to take in part of the neighbours' states, so their weight in the filled states and at the Fermi level can be too high.", "The f shell of La is empty in the free atom, so its count is mixed in from other states, and its weight in the filled states and at the Fermi level depends much on the projection.", "The remaining notes are on the crystal's structure and ground state.", "Nearly all the compounds of Am from which the hull is built are copies of like elements' compounds, so a missing competing phase is likelier than usual.", "A partly filled 5f shell has several states in r²SCAN, and a calculation can end in one that is up to 0.1 eV per atom above the lowest, with another gap and another ranking of the magnetic orders. In our tests, r²SCAN's volumes for metals with moments on americium ran from 4 to 15% too large. In our tests against measurement, r²SCAN bound trivalent americium too weakly, by about 0.8 eV for each Am atom, and tetravalent by 0.4. So it can make americium divalent where it really isn't.", "The ground state's moments on americium are the spins alone, without the orbital moments that spin–orbit coupling brings. In trivalent americium, the usual kind, the orbital moment cancels the spin, so americium may really have no moment.", "DFT can miss strong correlation in the 5f bands of americium, so the real states at the Fermi level may be quite different.", "r²SCAN can give a metal moments that are too large, or that the real one lacks, and can choose the wrong order."], "values": {"filled_shells": {"La 5d": {"electrons_per_atom": 2.2, "centre_eV": -1.03, "lower_mark_eV": -1.8, "upper_mark_eV": -0.3}, "La 4f": {"electrons_per_atom": 0.1, "centre_eV": -0.77, "lower_mark_eV": -1.5, "upper_mark_eV": -0.1}, "Am 6d": {"electrons_per_atom": 1.8, "centre_eV": -1.14, "lower_mark_eV": -2.2, "upper_mark_eV": -0.3}, "Am 5f": {"electrons_per_atom": 6.7, "centre_eV": -0.96, "lower_mark_eV": -1.2, "upper_mark_eV": -0.6}}, "states_at_the_fermi_level_per_eV_per_atom": 0.95, "mean_states_per_eV_per_atom_in_ranges_from_the_fermi_level": {"−1.5 to 0 eV": 2.77, "−0.3 to 0 eV": 1.02, "0 to 0.3 eV": 1.11, "0 to 1.5 eV": 1.67}, "shares_at_the_fermi_level_percent": {"La 5d": 55, "Am 6d": 19, "Am 5f": 10, "La 4f": 6, "the rest": 9}, "states_at_the_fermi_level_per_eV_per_atom_of_its_element": {"La 5d": 0.79, "La 4f": 0.09, "Am 6d": 0.54, "Am 5f": 0.3}}, "structure": {"cell": {"a": 3.774, "c": 53.931}, "sites": [["La", "6c", 0, 0, 0.1379], ["La", "6c", 0, 0, 0.3052], ["Am", "6c", 0, 0, 0.4165]], "relaxed_in": "r²SCAN", "starting_structure": "a guess, made by putting other elements into another crystal's structure, with its cell estimated from like compounds, by learned potentials and a fit to DFT's volumes"}, "ground_state": {"method": "r²SCAN", "program": "our DFT code", "energy_above_hull_meV_per_atom": 23, "magnetic_order": "ferromagnetic"}, "notes_on_the_results": {"notes": ["Within 1.5 eV of the Fermi level the density of states, per eV and atom and averaged over about 0.1 eV, is highest (5.74) at −1.05 eV. It stays above half of that from −1.33 to −0.68 eV. Within 1.5 eV of the Fermi level it is lowest (0.95) at the Fermi level.", "The remaining notes are on the crystal's structure and ground state.", "The crystal lies 23 meV per atom above another structure of this formula, one built by analogy with a form of La₂Nd, in space group I4/mmm."]}, "run_times": {"this_property": ["Our DFT code, r²SCAN single point with density of states (6 atoms, 11×11×11 k-mesh, 20×20×20 k-mesh for the density of states, spin-polarised): 86 s on 16 vCPUs (AMD EPYC)."]}}